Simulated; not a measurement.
{"formula": "YC2", "space_group": "C2/m", "property": "Raman spectrum", "method": {"name": "harmonic modes at Γ, from force constants by perturbation theory in r²SCAN", "program": "The DFT code, with our own scripts for the modes and their symmetries", "known_error": "In our tests on 8 metals, half of 23 measured Raman lines were met within 2.1%, but three were 13 to 15% off."}, "notes": ["Only a few kinds of bond are examined in naming a mode's motion, so it may also stretch others.", "The lines' areas aren't calculated.", "The k-points can move a metal's low modes far: in our tests a denser mesh raised one by half in one metal, and made a large imaginary one real in another."], "caution": "Some of these results are doubtful; see the notes after them.", "structure": {"cell": {"a": 5.167, "b": 5.081, "c": 6.133, "beta": 100.17}, "sites": [["Y", "4i", 0.206, 0, 0.2999], ["C", "4i", 0.2867, 0, 0.6914], ["C", "4i", 0.4077, 0, 0.9105]], "relaxed_in": "r²SCAN", "starting_structure": "a calculated one from the Open Quantum Materials Database"}, "values": {"lines_allowed_by_symmetry": 9, "strongest_line_cm-1": null, "strongest_line_percent_of_area": null, "strongest_line_efficiency_1e-9_per_cm_per_sr": null, "total_efficiency_1e-9_per_cm_per_sr": null, "lines": [{"frequency_cm-1": 143, "symmetry": "Bg", "kinetic_energy_and_motion": "Y 93%"}, {"frequency_cm-1": 157, "symmetry": "Ag", "kinetic_energy_and_motion": "Y 95%"}, {"frequency_cm-1": 202, "symmetry": "Ag", "kinetic_energy_and_motion": "Y 99%"}, {"frequency_cm-1": 348, "symmetry": "Bg", "kinetic_energy_and_motion": "C 95%; turns C₄ groups"}, {"frequency_cm-1": 361, "symmetry": "Ag", "kinetic_energy_and_motion": "C 95%; turns C₄ groups"}, {"frequency_cm-1": 434, "symmetry": "Bg", "kinetic_energy_and_motion": "C 98%; turns C₄ groups"}, {"frequency_cm-1": 493, "symmetry": "Ag", "kinetic_energy_and_motion": "C 99%; bends C₄ groups"}, {"frequency_cm-1": 918, "symmetry": "Ag", "kinetic_energy_and_motion": "C 100%; stretches C–C"}, {"frequency_cm-1": 1756, "symmetry": "Ag", "kinetic_energy_and_motion": "C 100%; stretches C–C"}], "optical_modes_by_where_symmetry_allows_them": {"Raman": "6Ag + 3Bg", "infrared": "2Au + 4Bu"}}, "ground_state": {"method": "r²SCAN", "program": "dft", "energy_above_hull_meV_per_atom": 33, "magnetic_order": "none"}, "notes_on_the_results": {"notes": ["In r²SCAN the crystal has no gap, so any laser would be in resonance.", "A separate calculation of its harmonic spectrum, by frozen waves, found no imaginary mode at its own wavevectors."]}, "run_times": {"this_property": ["r²SCAN DFPT Γ-point phonons with their ground state (6 atoms, 1,176 k-points): 4.6 min on 16 vCPUs (Intel Xeon)."]}}